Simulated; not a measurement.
{"property": "core-level binding energies and their shifts (XPS)", "surface": "β-Si₃N₄(0001) with 6.0 NH₂ and 6.0 NH per nm²", "species": "Ru(EtCp)(dmpd) ((2,4-dimethylpentadienyl)(ethylcyclopentadienyl)ruthenium), adsorbed whole. No atom of it is within bonding distance of the surface, and it has no ordinary hydrogen bond.", "structure_from": "r²SCAN+rVV10 in our DFT code relaxed it, after a search with a learned potential. It's the lowest structure found in which the adsorbate stays whole, and its reactions, which may lead lower, weren't searched for. In that functional it lies at -0.73 eV from the clean slab and the free adsorbate.", "series": ["Core levels after adsorption of compounds of Ru on β-Si₃N₄(0001) with 6.0 NH₂ and 6.0 NH per nm², changing the ligands", "Core levels after adsorption of Ru(EtCp)(dmpd) on the metals, nitrides and oxides that meet in selective deposition, changing the surface"], "slab": "The slab was cut from the bulk crystal, with five atomic planes. Its lowest layers are held at the bulk's places, and their cut bonds are capped with H. Its top was annealed with the learned potential PET-MAD-S 1.6, and r²SCAN+rVV10 then chose among several forms. Here its cell has 45 Si, 69 N, 65 H, Ru and 14 C in all, on 1.50 nm², which makes 0.67 of the added species per nm². The crystal's own narrow channels run straight through the slab, to its held back.", "definition": "A binding energy is the energy that takes one electron out of that atom's core shell, with the other electrons relaxed and the nuclei held, as in the main line of an X-ray photoelectron spectrum (XPS). It counts from the clean face's vacuum level, with the substrate's own lines held where they are on the clean face, as spectra are aligned in practice. A measured spectrum counts from the sample's Fermi level, and so lies several eV lower, so it's the distances between the lines here, the substrate's included, that compare with one. A shift is this line less the other, so that a positive one is a higher binding energy. Its initial-state part is the change in the depth of the shell's Kohn–Sham level without a hole, and its final-state part is the rest, which is negative where the hole is better screened. Satellites, multiplets and vibrations are left out.", "method": "Plane-wave PAW DFT in VASP 6.6.1, in r²SCAN, HSE06 and PBEsol, all on that one structure, with a cutoff of 450 eV, real-space projectors, Gaussian smearing of 0.05 eV, the Γ point, and the Coulomb kernel cut off across the vacuum. The PAW files are Si_GW, N_GW, H, Ru and C. Each energy is the difference of two self-consistent total energies, with and without the hole (ΔSCF). The hole is spherical and has no spin, and the rest of the core is frozen. The runs have no spin. The electron leaves the slab. Our own classical correction turns the thin slab, with a hole in every cell, into a thick solid with one hole. It treats the hole as a charge in a layered dielectric (after Komsa and Pasquarello, Phys. Rev. Lett. 110, 095505, 2013), whose permittivity is the slab's own answer to a field in r²SCAN. With a hole the bands' fillings are held, with few or no empty bands, so VASP's warnings of too few bands and of their order are expected. The energy is minimised until a step gains under 3 meV, or for at most 16 steps (twice, if those still gain over 30), in PBEsol from the ground state's orbitals, and then in each other functional from the last one's. That aims at the state which grows out of the ground state, though where the hole pulls an empty level down, electrons can drift into it. Charges are Bader's, from critic2, and count the hole's own. They're only a rough guide to a shift, since a hole makes its atom's basin swell, and the border between two atoms of one element moves easily. So a species' gain of Bader electrons overstates what the hole draws from the slab, most of all where its atom is bonded to the surface. A bond here is a distance within about 0.4 Å of the sum of two covalent radii.", "scale": "The calculation gives only differences, so each functional is made to match one measured line of each element, which no shift depends on: Ru 3d5/2 at 280 eV from the Fermi level in ruthenium (as given by the X-Ray Data Booklet), with HSE06 made to match r²SCAN on RuCp2 gas instead; C 1s at 290.84 eV in CH4 gas (as given by Wang and Chong, 2025); N 1s at 405.52 eV in NH3 gas (as given by Jana and Herbert, 2023); Si 2p3/2 at 107.1 eV in SiH4 gas (our estimate from the 107.3 eV that Ozaki et al., 2016 give for Si 2p, which we take for the doublet's centre). ", "known_errors": "Our lab check was on OH, water and small molecules on oxides, half of them on TiO₂. r²SCAN missed 14 measured shifts between two lines of one element in one sample by 0.30 eV on average, or 11% of their mean size (HSE06 by 0.31 eV and PBEsol by 0.29 eV), and by 1.1 at most, and had the right sign in 14 of the 14 of 0.2 eV or more. It missed 4 distances between lines of unlike elements by 0.34 eV on average, or 0.16% (HSE06 by 0.26 eV and PBEsol by 0.53 eV), and by 0.5 at most. That met our own marks. It had no case like this one, with such a species on this sort of substrate, so these values' errors may be larger. A transition metal's own line in a compound is less sure: r²SCAN missed 6 measured shifts of Ti, Cr, Fe and Co between gases by 0.45 eV on average, or 18% (HSE06 by 0.30 eV). The scale of Ru is set in a metallic crystal, and carries over to other materials less well. On such scales r²SCAN's binding energies of gases were off from measurements by -0.1 to +0.1 eV for Sn, -1.2 to -0.3 eV for Ti, -1.1 to -0.3 eV for Cr, +0.3 to +0.4 eV for Fe and +0.2 to +0.9 eV for Co (at most 0.3%), and no other element was tested. A distance between such a line and another element's has that error too, and shifts between like compounds should be surer. On the molecules by which we chose the PAW files, r²SCAN's shifts differed on average from those of all-electron PySCF, whose whole core relaxes, by 0.34 eV for Ru (5%; 3 molecules; 0.07 eV in the final-state part alone), 0.05 eV for C (1%; 10 molecules; 0.03 eV in the final-state part alone), 0.04 eV for N (1%; 8 molecules; 0.02 eV in the final-state part alone) and 0.18 eV for Si (7%; 6 molecules; 0.11 eV in the final-state part alone). In tests on a few insulators and semiconductors, a line moved by 0.03 eV on average and 0.16 at most with the holes twice as far apart, at the same coverage (21 holes, in PBEsol); by 0.03 eV on average and 0.10 at most with a thicker slab (9 holes, in PBEsol); by 0.01 eV on average and 0.08 at most with a finer k-mesh (15 holes, in PBEsol); by 0.03 eV on average and 0.13 at most with a cutoff of 600 eV and exact projectors (9 holes, in r²SCAN). Between our thin slabs of one compound, the distance of the substrate's own lines from each other varies by up to about 0.4 eV (0.7 in SrTiO₃). No shift of a surface species from a free molecule was checked against measurements, and such a one also has the error of the face's vacuum level. The lines are for this coverage, and include the field of the species in the other cells. In three PBEsol tests outside metals, a quarter of the coverage moved a line by 0.14 to 0.37 eV, or 14 to 27% of the species' change to the vacuum level. A line also depends on its structure: bonds 0.02 Å shorter moved one molecule's Hf 4f by 0.22 eV.", "substrate": {"about": "Its own lines are of a hole on one atom near the clean slab's middle, which is only 4 Å under its outermost atoms, moved by their initial-state shifts to the mean of that element's atoms there.", "binding_energy_eV": {"Si 2p3/2": {"r²SCAN": 104.67, "HSE06": 104.68, "PBEsol": 104.55}, "N 1s": {"r²SCAN": 400.42, "HSE06": 400.44, "PBEsol": 400.55}}, "standard_deviation_of_those_atoms'_levels_in_r²SCAN_eV": {"Si": 0.05, "N": 0.1}, "electronic_permittivity_in_the_slab's_middle_in_r²SCAN": 4.1, "change_of_the_vacuum_level_from_the_clean_face's_in_r²SCAN_eV": -0.23}, "lines": [{"line": "Ru 3d5/2", "atom": "Ru1", "which_is": "Ru in Ru(EtCp)(dmpd) (which has no bond to the surface), bonded to 10 C", "atoms_like_it_with_itself": 1, "bond_lengths_ang": {"C": "2.15 to 2.22"}, "height_over_the_clean_face's_outermost_heavy_atom_ang": 3.7, "binding_energy_eV": {"r²SCAN": 285.02, "HSE06": 285.03, "PBEsol": 284.91}, "shifts": [{"from": "free Ru(EtCp)(dmpd)'s Ru bonded to 10 C", "eV": {"r²SCAN": -0.59, "HSE06": -0.59, "PBEsol": -0.63}, "initial-state_part_in_r²SCAN_eV": 0.09, "final-state_part_in_r²SCAN_eV": -0.68}], "in_r²SCAN": {"bader_charge_without_and_with_the_hole_e": [0.66, 0.39], "species'_gain_of_bader_electrons_with_the_hole": 0.06, "correction_for_the_hole's_images_already_included_eV": 2.66}}, {"line": "C 1s", "atom": "C2", "which_is": "C in Ru(EtCp)(dmpd) (which has no bond to the surface), bonded to H, 2 C and Ru", "atoms_like_it_with_itself": 5, "bond_lengths_ang": {"H": [1.08], "C": [1.43, 1.43], "Ru": [2.21]}, "height_over_the_clean_face's_outermost_heavy_atom_ang": 4.7, "binding_energy_eV": {"r²SCAN": 289.32, "HSE06": 289.41, "PBEsol": 289.4}, "shifts": [{"from": "free Ru(EtCp)(dmpd)'s C bonded to H, 2 C and Ru (the one at 289.78 eV in r²SCAN, 1.43, 1.43 and 2.22 Å from its heavy neighbours)", "eV": {"r²SCAN": -0.46, "HSE06": -0.46, "PBEsol": -0.51}, "initial-state_part_in_r²SCAN_eV": 0.19, "final-state_part_in_r²SCAN_eV": -0.65}], "in_r²SCAN": {"bader_charge_without_and_with_the_hole_e": [-0.11, -1.21], "species'_gain_of_bader_electrons_with_the_hole": 0.05, "range_of_the_like_atoms'_initial-state_shifts_from_this_one_eV": [-0.2, 0.1], "correction_for_the_hole's_images_already_included_eV": 2.7}}, {"line": "C 1s", "atom": "C3", "which_is": "C in Ru(EtCp)(dmpd) (which has no bond to the surface), bonded to 2 H, C and Ru", "atoms_like_it_with_itself": 2, "bond_lengths_ang": {"H": [1.08, 1.09], "C": [1.43], "Ru": [2.17]}, "height_over_the_clean_face's_outermost_heavy_atom_ang": 3.1, "binding_energy_eV": {"r²SCAN": 288.34, "HSE06": 288.39, "PBEsol": 288.46}, "shifts": [{"from": "free Ru(EtCp)(dmpd)'s C bonded to 2 H, C and Ru", "eV": {"r²SCAN": -0.69, "HSE06": -0.68, "PBEsol": -0.72}, "initial-state_part_in_r²SCAN_eV": 0.07, "final-state_part_in_r²SCAN_eV": -0.76}], "in_r²SCAN": {"bader_charge_without_and_with_the_hole_e": [-0.07, -1.16], "species'_gain_of_bader_electrons_with_the_hole": 0.05, "range_of_the_like_atoms'_initial-state_shifts_from_this_one_eV": [0.0, 0.14], "correction_for_the_hole's_images_already_included_eV": 2.64}}, {"line": "C 1s", "atom": "C4", "which_is": "C in Ru(EtCp)(dmpd) (which has no bond to the surface), bonded to 3 C and Ru", "atoms_like_it_with_itself": 3, "bond_lengths_ang": {"C": [1.43, 1.43, 1.5], "Ru": [2.16]}, "height_over_the_clean_face's_outermost_heavy_atom_ang": 4.5, "binding_energy_eV": {"r²SCAN": 289.64, "HSE06": 289.76, "PBEsol": 289.76}, "shifts": [{"from": "free Ru(EtCp)(dmpd)'s C bonded to 3 C and Ru (the mean of 3 such atoms, at 290.18 eV in r²SCAN, which lie from 290.13 to 290.21)", "eV": {"r²SCAN": -0.54, "HSE06": -0.53, "PBEsol": -0.58}, "initial-state_part_in_r²SCAN_eV": 0.12, "final-state_part_in_r²SCAN_eV": -0.66}], "in_r²SCAN": {"bader_charge_without_and_with_the_hole_e": [-0.08, -1.19], "species'_gain_of_bader_electrons_with_the_hole": 0.05, "range_of_the_like_atoms'_initial-state_shifts_from_this_one_eV": [-0.24, 0.05], "correction_for_the_hole's_images_already_included_eV": 2.7}}, {"line": "C 1s", "atom": "C5", "which_is": "C in Ru(EtCp)(dmpd) (which has no bond to the surface), bonded to 3 H and C", "atoms_like_it_with_itself": 3, "bond_lengths_ang": {"H": [1.09, 1.09, 1.09], "C": [1.5]}, "height_over_the_clean_face's_outermost_heavy_atom_ang": 5.1, "binding_energy_eV": {"r²SCAN": 289.77, "HSE06": 289.81, "PBEsol": 289.75}, "shifts": [{"from": "free Ru(EtCp)(dmpd)'s C bonded to 3 H and C (the mean of 3 such atoms, at 290.25 eV in r²SCAN)", "eV": {"r²SCAN": -0.48, "HSE06": -0.46, "PBEsol": -0.51}, "initial-state_part_in_r²SCAN_eV": 0.18, "final-state_part_in_r²SCAN_eV": -0.66}], "in_r²SCAN": {"bader_charge_without_and_with_the_hole_e": [0.07, -1.11], "species'_gain_of_bader_electrons_with_the_hole": 0.05, "range_of_the_like_atoms'_initial-state_shifts_from_this_one_eV": [-0.25, 0.01], "correction_for_the_hole's_images_already_included_eV": 2.77}}, {"line": "C 1s", "atom": "C6", "which_is": "C in Ru(EtCp)(dmpd) (which has no bond to the surface), bonded to 2 H and 2 C", "atoms_like_it_with_itself": 1, "bond_lengths_ang": {"H": [1.09, 1.1], "C": [1.5, 1.53]}, "height_over_the_clean_face's_outermost_heavy_atom_ang": 3.6, "binding_energy_eV": {"r²SCAN": 289.81, "HSE06": 289.84, "PBEsol": 289.82}, "shifts": [{"from": "free Ru(EtCp)(dmpd)'s C bonded to 2 H and 2 C", "eV": {"r²SCAN": -0.69, "HSE06": -0.68, "PBEsol": -0.73}, "initial-state_part_in_r²SCAN_eV": 0.05, "final-state_part_in_r²SCAN_eV": -0.74}], "in_r²SCAN": {"bader_charge_without_and_with_the_hole_e": [0.09, -1.07], "species'_gain_of_bader_electrons_with_the_hole": 0.05, "correction_for_the_hole's_images_already_included_eV": 2.65}}], "agreement_of_the_functionals": {"shifts_whose_sign_they_agree_on": 6, "shifts_whose_sign_they_disagree_on": 0, "their_mean_span": "0.05 eV, or 8% of the shifts' mean size"}, "structure": {"about": "In Å, with z along the outward normal. The atoms with lines are numbered, and the rest of the species and the slab's nearest atoms follow.", "cell_ang": [[13.158, 0.0, 0.0], [-6.579, 11.395, 0.0], [0.0, 0.0, 25.0]], "atoms": ["Ru1 0.00 0.00 0.00", "C2 -1.96 0.21 1.00", "C3 1.59 -1.36 -0.58", "C4 1.63 -1.14 0.83", "C5 1.26 2.66 1.41", "C6 -2.12 2.59 -0.08", "C -1.75 0.31 -1.29", "C -1.90 1.11 -0.10", "C -3.47 2.98 -0.68", "C -1.84 -1.13 0.51", "C -1.72 -1.06 -0.91", "H -1.70 0.70 -2.29", "H -2.03 2.95 0.94", "H -1.32 3.09 -0.65", "H -4.29 2.53 -0.11", "H -3.55 2.64 -1.71", "H -3.60 4.07 -0.67", "H -2.10 0.49 2.04", "H -1.85 -2.03 1.10", "H -1.58 -1.89 -1.58", "C 1.44 1.39 -0.79", "C 1.51 1.39 0.63", "C 1.68 0.18 1.37", "C 1.47 -2.29 1.79", "H 1.08 2.32 -1.22", "H 2.20 0.91 -1.40", "H 0.61 3.33 0.85", "H 2.20 3.19 1.57", "H 0.81 2.46 2.38", "H 1.62 0.26 2.45", "H 0.98 -1.98 2.72", "H 2.45 -2.70 2.05", "H 0.89 -3.09 1.34", "H 2.30 -0.91 -1.25", "H 1.31 -2.37 -0.88", "H 2.50 2.50 -2.83", "H -2.71 -0.77 -3.60", "H -1.94 1.01 -4.51", "H -0.76 2.78 -2.84", "H 0.58 -0.25 -2.81", "H -1.94 3.73 -3.53", "N -1.29 2.97 -3.67", "H 0.38 -1.71 -3.59", "H -5.99 3.59 -2.83", "H -1.99 -3.89 -3.56", "H -4.09 -1.29 -2.82", "N -1.60 0.31 -5.17", "H -3.87 3.50 -4.48", "N 0.66 -0.75 -3.69", "N -3.69 -0.98 -3.70", "N 2.90 2.83 -3.70", "N -5.92 3.05 -3.68", "H -4.12 6.28 -2.82", "H -0.81 -4.82 -2.82", "H -6.24 2.10 -3.55", "H 2.68 -0.30 -4.49", "H 4.60 -0.08 -3.55", "Si 0.10 0.09 -5.08", "N -1.30 -4.62 -3.68"]}, "run_times": ["the ground state of a slab in VASP, in PBEsol and then r²SCAN and then HSE06, with its answer to a field (194 atoms): 2,955 s on 16 vCPUs (Intel Xeon).", "a core hole of a slab in VASP, in PBEsol and then r²SCAN and then HSE06, 6 runs (194 atoms): 845 to 1,527 s each on 16 vCPUs (AMD EPYC, Intel Xeon)."]}